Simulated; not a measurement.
{"material": "amorphous Zr₄₄Ge₃₇Hf₁₉ oxide", "family": "optical oxide films and glasses", "design": {"base": "Zr", "second": "Hf", "second_percent": 19, "third": "Ge", "third_percent": 37, "fourth": null, "fourth_percent": 0}, "nominal_atomic_percent": {"Ge": 12.33, "Hf": 6.33, "O": 66.67, "Zr": 14.67}, "method": "One cell of this glass, which learned potentials quenched from the melt and DFT then relaxed. One cell's values scatter about the glass's. Springs kept the hot anions from pairing. So fast a quench leaves more disorder than a real glass has, and the composition may really crystallise or unmix. VASP then calculated the cells in r²SCAN+rVV10 at one k-point, without spin. A cell counts as relaxed if no force is over 0.15 eV/Å. A learned potential proposes how the ions follow a strain or a field, and directions in which it slides are pinned. That can leave one cell's modulus a fifth too high. The moduli are Voigt's averages, an upper bound. Neighbours are counted within 1.32 times the cation's usual distance to its three nearest anions, and their means are over the cations. The mean bond length averages each kind of bond's median. The formation energy is from the elements' crystals and molecules, whose runs had their own cutoff and k-meshes, with no correction. The electrons' responses are plain r²SCAN's. The spectrum is of independent electrons on a finer mesh, with the empty bands raised by HSE06's shift. Tauc's line is fitted where α is 30,000 to 200,000 per cm, and no gap is given where it ends well below the cells' lowest transitions. The index is at 633 nm, from ε∞ in a finite field, with that spectrum's dispersion.", "check_against_measurements": {"summary": "Against measurements on dense films and bulk glasses of oxides and oxynitrides, this method's mean error, and its root-mean-square error in a change, were: density 1% low and 5% (45 cases); Young's modulus 18% low and 21% (29 cases); index 1% high and 3% (34 cases); dielectric constant κ 3% low and 37% (76 cases); Tauc gap 13% low and 23% (31 cases, and 1 with no value). Over amorphous materials of all sorts, they were 1% high and 2% for 50 bond lengths, and 1% high and 13% for 53 coordination numbers. No formation energy or thermal conductivity was compared.", "properties": {"density": {"bar": "met", "least_change_taken_as_resolved": "12%"}, "Young's modulus": {"bar": "missed, with an error in a change of 21% (23% among films), against a bar of 11% and 64% for predicting no change", "least_change_taken_as_resolved": "26%"}, "refractive index": {"bar": "missed, with an error in a change of 4.1% among films, against a bar of 3.5% and 19% for predicting no change", "least_change_taken_as_resolved": "7%"}, "dielectric constant κ": {"bar": "missed, with an error in a change of 37% (45% among films), against a bar of 15% and 90% for predicting no change", "least_change_taken_as_resolved": "57%"}, "Tauc gap": {"bar": "missed, with an error in a change of 23%, against a bar of 9% and 39% for predicting no change", "least_change_taken_as_resolved": "26%"}, "mean bond length": {"bar": "missed, with an error in a change of 2.7% among films, against a bar of 2% and 22% for predicting no change", "least_change_taken_as_resolved": "4%"}, "mean coordination number": {"bar": "missed, with an error in a change of 13% (15% among films), against a bar of 10% and 69% for predicting no change", "least_change_taken_as_resolved": "17%"}}}, "known_limit": "In the comparison with measurements, five of nine films with much La or Zr had a calculated κ of 1.6 to 1.8 times the measured one, though two of LaLuO₃ had a third too little. So a rise in κ that comes from adding either may not be real.", "atoms_in_the_cell": {"Ge": 13, "Hf": 6, "O": 68, "Zr": 15}, "density_g_per_cm3": 5.608, "youngs_modulus_gpa": 105.639, "mean_coordination": 5.5, "mean_bond_length_angstrom": 2.016, "formation_energy_ev_per_atom": -2.912, "static_dielectric_constant": 14.567, "refractive_index": 1.993, "tauc_gap_ev": 5.3, "bulk_modulus_gpa": 91.58, "shear_modulus_gpa": 40.39, "electronic_dielectric_constant": 3.858, "hse06_gap_between_levels_at_gamma_ev": 5.188, "failures": [], "structure_from_the_learned_potential": {"cubic_cell_side_angstrom": 11.04, "positions_angstrom": {"Ge": [[0.151, 1.592, 2.568], [10.835, 1.243, 8.689], [4.404, 2.787, 7.352], [0.978, 5.411, 0.099], [4.694, 1.594, 2.981], [10.92, 3.195, 5.133], [4.226, 5.778, 8.217], [6.046, 5.042, 2.645], [3.509, 10.254, 9.963], [8.565, 8.997, 4.597], [4.081, 10.133, 5.507], [6.443, 9.435, 2.228], [3.388, 8.631, 1.539]], "Hf": [[3.89, 5.237, 0.49], [10.169, 7.177, 9.084], [2.314, 1.449, 5.179], [6.653, 6.92, 10.616], [4.917, 1.595, 10.976], [1.755, 2.285, 10.602]], "O": [[4.211, 8.485, 5.049], [9.329, 6.915, 7.239], [4.062, 0.763, 1.586], [5.041, 5.814, 9.762], [7.258, 3.876, 3.12], [7.008, 1.471, 10.633], [2.357, 10.31, 5.929], [3.368, 4.219, 7.869], [9.295, 10.966, 11.022], [6.098, 6.368, 3.753], [4.745, 9.339, 2.385], [3.6, 7.175, 7.419], [0.517, 3.118, 3.442], [9.203, 8.681, 10.06], [10.912, 6.726, 11.008], [9.411, 2.159, 9.193], [6.375, 1.522, 3.682], [2.539, 9.532, 0.234], [0.554, 8.593, 8.823], [5.639, 2.629, 1.561], [1.092, 6.485, 7.144], [7.536, 10.834, 8.636], [4.05, 7.263, 0.7], [8.258, 6.094, 9.752], [1.741, 3.549, 5.616], [5.3, 10.423, 6.708], [10.675, 5.125, 8.871], [7.068, 8.399, 0.911], [0.228, 3.798, 11.015], [0.637, 0.447, 9.991], [10.304, 0.042, 7.593], [2.253, 8.489, 2.832], [7.013, 9.169, 3.843], [6.544, 8.408, 9.281], [6.133, 5.482, 0.938], [8.433, 3.581, 0.636], [5.57, 5.461, 7.141], [1.235, 1.564, 1.256], [7.78, 1.504, 6.586], [5.504, 3.037, 6.052], [10.55, 4.469, 6.302], [2.293, 5.435, 9.934], [5.333, 2.306, 8.775], [8.329, 9.734, 6.195], [9.504, 1.479, 2.332], [6.738, 7.544, 6.517], [3.247, 1.61, 6.905], [7.818, 4.765, 5.676], [0.651, 8.408, 5.472], [3.131, 9.537, 8.469], [7.065, 10.911, 1.532], [0.755, 5.702, 4.134], [3.528, 3.239, 10.967], [1.063, 0.418, 3.616], [3.536, 5.565, 4.955], [5.199, 10.538, 10.413], [3.354, 2.612, 3.725], [0.973, 2.601, 8.595], [3.998, 0.388, 4.331], [2.042, 5.27, 1.524], [10.935, 9.438, 1.774], [3.169, 0.951, 9.968], [0.289, 1.562, 5.849], [9.273, 2.462, 4.838], [4.278, 4.766, 2.474], [9.356, 7.514, 4.289], [9.753, 10.288, 4.245], [7.771, 3.918, 8.487]], "Zr": [[10.73, 6.586, 5.49], [7.548, 10.168, 10.567], [7.662, 2.062, 1.676], [10.803, 9.748, 10.88], [1.89, 8.486, 7.284], [2.437, 4.617, 3.689], [7.65, 5.699, 7.303], [0.696, 9.442, 3.586], [6.734, 9.326, 7.449], [7.217, 2.936, 5.038], [5.055, 6.752, 5.403], [1.175, 4.534, 7.635], [9.244, 4.096, 10.016], [9.457, 0.556, 5.859], [7.357, 1.876, 8.565]]}}, "structure_relaxed_by_dft": {"cubic_cell_side_angstrom": 10.981, "positions_angstrom": {"Ge": [[0.083, 1.521, 2.468], [10.774, 1.187, 8.594], [4.313, 2.743, 7.303], [1.207, 5.501, 0.033], [4.614, 1.606, 2.936], [10.766, 3.164, 4.985], [4.027, 5.653, 8.51], [6.084, 5.175, 2.865], [3.541, 10.179, 9.801], [8.469, 8.907, 4.584], [3.979, 10.156, 5.549], [6.406, 9.467, 2.227], [3.436, 8.524, 1.463]], "Hf": [[4.115, 5.101, 0.625], [10.192, 7.145, 8.927], [2.22, 1.436, 5.082], [6.684, 6.901, 10.658], [4.92, 1.59, 10.868], [1.754, 2.244, 10.461]], "O": [[3.862, 8.423, 5.419], [9.209, 6.845, 7.178], [4.028, 0.769, 1.524], [5.227, 5.608, 9.839], [7.251, 3.915, 3.18], [7.016, 1.537, 10.581], [2.194, 10.325, 5.797], [3.234, 4.098, 7.89], [9.378, 10.891, 10.952], [6.01, 6.436, 4.028], [4.709, 9.291, 2.397], [3.505, 7.028, 7.572], [0.455, 3.07, 3.315], [9.242, 8.607, 9.987], [0.149, 6.848, 10.822], [9.401, 2.147, 9.16], [6.291, 1.57, 3.612], [2.571, 9.393, 0.12], [0.605, 8.583, 8.64], [5.569, 2.732, 1.47], [1.011, 6.425, 7.05], [7.539, 10.776, 8.617], [4.254, 7.205, 0.665], [8.31, 6.063, 9.76], [1.66, 3.508, 5.513], [5.313, 10.478, 6.604], [10.695, 5.098, 8.804], [7.13, 8.407, 0.979], [0.447, 3.898, 10.892], [0.722, 0.364, 9.813], [10.173, 0.024, 7.495], [2.295, 8.331, 2.752], [6.931, 9.261, 3.865], [6.565, 8.342, 9.292], [6.26, 5.552, 1.155], [8.543, 3.605, 0.704], [5.393, 5.382, 7.299], [1.115, 1.485, 1.117], [7.684, 1.502, 6.547], [5.336, 3.061, 5.95], [10.395, 4.407, 6.196], [2.65, 5.615, 9.908], [5.311, 2.284, 8.692], [8.244, 9.643, 6.186], [9.371, 1.372, 2.323], [6.575, 7.509, 6.6], [3.183, 1.546, 6.815], [7.66, 4.731, 5.772], [0.611, 8.277, 5.34], [3.202, 9.532, 8.258], [7.006, 10.932, 1.489], [0.632, 5.605, 4.034], [3.491, 3.235, 10.876], [1.052, 0.412, 3.52], [3.344, 5.556, 5.023], [5.216, 10.482, 10.308], [3.253, 2.61, 3.641], [0.95, 2.566, 8.481], [3.925, 0.369, 4.255], [2.195, 5.326, 1.5], [10.942, 9.356, 1.753], [3.195, 0.939, 9.844], [0.209, 1.551, 5.746], [9.131, 2.421, 4.737], [4.337, 4.8, 2.636], [9.119, 7.362, 4.256], [9.725, 10.136, 4.226], [7.748, 3.903, 8.525]], "Zr": [[10.551, 6.504, 5.404], [7.637, 10.109, 10.541], [7.595, 2.148, 1.681], [10.88, 9.622, 10.782], [1.937, 8.397, 7.115], [2.379, 4.618, 3.642], [7.478, 5.683, 7.397], [0.781, 9.364, 3.544], [6.65, 9.313, 7.463], [7.104, 2.932, 5.051], [4.833, 6.677, 5.656], [1.119, 4.446, 7.427], [9.271, 4.107, 9.979], [9.349, 0.526, 5.764], [7.346, 1.874, 8.537]]}}, "run_times": ["melt and quench on the learned potential PET-MAD-S 1.6 (with VASP's single points, to correct its pressure), 6 runs (99 to 102 atoms): 3,666 to 9,493 s each on 4 vCPUs (AMD EPYC, Intel Xeon).", "r²SCAN+rVV10 relaxation in VASP, 6 runs (99 to 102 atoms): 424 to 1,247 s each on 16 vCPUs (AMD EPYC, Intel Xeon).", "r²SCAN response to a field in VASP, 4 runs (99 to 102 atoms): 1,141 to 6,872 s each on 16 vCPUs (AMD EPYC, Intel Xeon).", "r²SCAN+rVV10 force constants in VASP, 4 runs (99 to 102 atoms): 877 to 1,560 s each on 16 vCPUs (AMD EPYC, Intel Xeon).", "r²SCAN+rVV10 elastic constants in VASP, 6 runs (99 to 102 atoms): 1,392 to 6,627 s each on 16 vCPUs (AMD EPYC, Intel Xeon).", "HSE06 levels in VASP, 4 runs (99 to 102 atoms): 247 to 586 s each on 16 vCPUs (AMD EPYC, Intel Xeon).", "r²SCAN optical spectrum in VASP, 4 runs (99 to 102 atoms): 805 to 1,052 s each on 16 vCPUs (AMD EPYC)."]}